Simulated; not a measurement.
{"formula": "Cs5IF4", "space_group": "C2/m", "property": "spin–orbit splittings at the band edges", "method": {"name": "r²SCAN with spin–orbit coupling", "program": "dft", "known_error": "In our tests on 11 semiconductors with no atom heavier than tellurium, r²SCAN's split-off energies were typically 5% under the measured ones (in Carrier and Wei, arXiv:cond-mat/0403409), while its gaps are usually too narrow, and its spin splittings have had only one test against measurement (Sakano et al., arXiv:1205.3005)."}, "notes": ["The bands, and so the gap, were made self-consistent with spin–orbit coupling, with no atom moved.", "The crystal has an inversion, which with time reversal keeps every level twofold, so no band's spins are split.", "Coordinates of k are in the reciprocal axes of the conventional cell.", "The remaining notes are on the crystal's structure and ground state.", "The gap of a halide in r²SCAN+rVV10 is typically 25 to 35% too narrow, by our tests.", "With spin–orbit coupling a gap in r²SCAN+rVV10 is usually too narrow, so it needn't be nearer the real one than the gap without."], "structure": {"cell": {"a": 13.311, "b": 4.364, "c": 12.476, "beta": 117.7}, "sites": [["Cs", "2a", 0, 0, 0], ["Cs", "4i", 0.2041, 0, 0.8388], ["Cs", "4i", 0.3814, 0, 0.6668], ["I", "2c", 0, 0, 0.5], ["F", "4i", 0.1879, 0, 0.2357], ["F", "4i", 0.4074, 0, 0.0943]], "relaxed_in": "r²SCAN+rVV10", "starting_structure": "a calculated one from the Alexandria database"}, "values": {"r²SCAN_gap_without_the_coupling_eV": 4.02, "r²SCAN_gap_with_the_coupling_eV": 3.92, "valence_top_at": "zone-boundary point k = (1, 0, −0.5)", "conduction_bottom_at": "Γ", "valence_spin_splitting_meV": 0, "valence_spin_splitting_coefficient_α_eV_Å": 0, "conduction_spin_splitting_meV": 0, "conduction_spin_splitting_coefficient_α_eV_Å": 0}, "ground_state": {"method": "r²SCAN+rVV10", "program": "dft", "energy_above_hull_meV_per_atom": 60, "magnetic_order": "none"}, "notes_on_the_results": {"notes": ["Without the coupling, the valence edge at the zone-boundary point k = (1, 0, −0.5) has three levels within 1.07 eV. With it, the second pair of levels there lies 884 meV lower than the first, and the third 1.53 eV lower. The closest fit to one threefold level has a split-off energy of 824 meV. That doesn't count as a value, since levels so far apart may be unrelated, and fit by chance.", "Without the coupling, the conduction edge isn't a threefold level that lies clear of the other bands, so it gets no split-off energy."]}, "run_times": {"this_property": ["r²SCAN single point, 2 runs (10 atoms): 9 s (36 k-points) and 21 s (135 k-points) on 4 vCPUs (Intel Xeon).", "r²SCAN single point with band energies (10 atoms, 36 k-points, bands at 74 k-points): 15 s on 16 vCPUs (Intel Xeon).", "r²SCAN single point with band energies (10 atoms, 36 k-points, bands at 21 k-points): 14 s on 4 vCPUs (Intel Xeon).", "r²SCAN+SOC single point with band energies (10 atoms, 36 k-points, with a search for the band edges over many further k-points): 15 s on 16 vCPUs (Intel Xeon).", "Together these used 11 vCPU-minutes."]}}